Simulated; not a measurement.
{"material": "CuZn(110) on NiSi(111) (MnP structure)", "family": "metal films on silicides and a germanide", "design": {"metal": "CuZn(110)", "substrate": "NiSi(111)"}, "interface": "CuZn(110) on NiSi(111) (MnP structure)", "metal_structure": "caesium chloride", "model": "A clean film on a clean face, at 0 K. It is strained to a common cell with at least six of its atoms to a layer, and never to a smaller one or a multiple of that, even where the two lattices match, so it usually meets the face at many different sites. The work of adhesion is the work to part them, or twice the metal's surface energy if that is less. The contact angle follows from it by the Young–Dupré equation.", "method": "r²SCAN+rVV10 with PAW at 450 eV, in the DFT code. The learned potential PET-MAD searched for the face's reconstruction and the film's placing, and DFT relaxed the lowest that it found, with the ceramic's lower half held and the film's outer layers rigid. There is no dipole correction. Each material's crystal and surface energy, and an insulator's band edges, were calculated once beforehand, and aren't among this design's timed runs.", "check_against_measurements": {"summary": "No measurement of wetting was found for these crystals, so the values are unchecked. On insulating oxides and halides, the same method's changes were 0.73 J/m² off, against 0.84 for predicting none.", "properties": {}}, "known_limit": "The work to part is the strained film's, while the metal's surface energy is the unstrained one. The contact angle, the cap on the work of adhesion and any interface energy therefore mix the two, and may be biased where the strain changes the film's area by over 5%, as it does in this cell. The size of that bias wasn't calculated.", "warnings": ["The film is perfectly ordered, and none of its elements is let gather at a face. Its contact angle is only formal."], "work_of_adhesion_J_per_m2": 2.93, "work_to_part_J_per_m2": 2.93, "work_to_part_before_sides_relax_J_per_m2": 3.25, "work_to_part_by_PET_MAD_J_per_m2": 2.48, "given_back_as_sides_relax_J_per_m2": {"film": 0.25, "ceramic": 0.08}, "contact_angle_degrees": 36, "metal_surface_energy_J_per_m2": 1.61, "ceramic_surface_energy_mean_of_both_faces_J_per_m2": 2.08, "first_layer_above_highest_ceramic_atom_angstrom": 1.52, "first_layer_to_nearest_ceramic_atom": {"Cu–Ni": {"least_angstrom": 2.42, "mean_angstrom": 2.55, "film_atoms": 6, "film_atoms_near_the_least": 6, "near_means_within_angstrom": 0.35}, "Cu–Si": {"least_angstrom": 2.33, "mean_angstrom": 2.49, "film_atoms": 6, "film_atoms_near_the_least": 4, "near_means_within_angstrom": 0.35}, "Zn–Ni": {"least_angstrom": 2.38, "mean_angstrom": 2.51, "film_atoms": 6, "film_atoms_near_the_least": 6, "near_means_within_angstrom": 0.35}, "Zn–Si": {"least_angstrom": 2.41, "mean_angstrom": 2.62, "film_atoms": 6, "film_atoms_near_the_least": 5, "near_means_within_angstrom": 0.35}}, "in_the_top_angstrom_of_a_cell_of_the_bare_face": "3 Ni and 4 Si", "area_angstrom2": 75.8, "film_principal_strains": [0.0609, -0.0033], "angle_as_laid_between_film_shortest_in_plane_bond_and_face_shortest_repeat_degrees": 51.9, "k_mesh": [4, 2, 1], "crystals": ["NiSi is indexed in Pnma, with a = 5.106 Å, b = 3.337 Å, c = 5.549 Å, as DFT relaxed it. It started from the Crystallography Open Database's entry 2300558, which PET-MAD relaxed first.", "CuZn is indexed in Pm-3m, with a = 2.906 Å, as DFT relaxed it. It started from the Crystallography Open Database's entry 9008814, which PET-MAD relaxed first."], "structure_relaxed_by_PET_MAD": {"cell_angstrom": [[6.1, 0.0, 0.0], [2.45, 12.424, 0.0], [0.0, 0.0, 27.666]], "elements": ["Ni", "Ni", "Si", "Si", "Ni", "Ni", "Si", "Si", "Si", "Si", "Ni", "Ni", "Si", "Si", "Ni", "Ni", "Ni", "Ni", "Si", "Si", "Ni", "Ni", "Si", "Si", "Si", "Si", "Ni", "Ni", "Si", "Si", "Ni", "Ni", "Ni", "Ni", "Si", "Si", "Ni", "Ni", "Si", "Si", "Si", "Si", "Ni", "Ni", "Si", "Si", "Ni", "Ni", "Ni", "Ni", "Si", "Si", "Ni", "Ni", "Si", "Si", "Si", "Si", "Ni", "Ni", "Si", "Si", "Ni", "Ni", "Zn", "Zn", "Zn", "Zn", "Zn", "Zn", "Cu", "Cu", "Cu", "Cu", "Cu", "Cu", "Zn", "Zn", "Zn", "Zn", "Zn", "Zn", "Cu", "Cu", "Cu", "Cu", "Cu", "Cu", "Zn", "Zn", "Zn", "Zn", "Zn", "Zn", "Cu", "Cu", "Cu", "Cu", "Cu", "Cu", "Zn", "Zn", "Zn", "Zn", "Zn", "Zn", "Cu", "Cu", "Cu", "Cu", "Cu", "Cu"], "positions_angstrom": [[2.538, 3.434, 5.5], [6.813, 9.646, 5.5], [6.475, 2.966, 5.784], [4.65, 9.179, 5.784], [4.787, 4.543, 6.157], [2.962, 10.755, 6.157], [6.351, 6.2, 6.136], [4.526, 12.412, 6.136], [2.616, 5.547, 6.048], [6.89, 11.759, 6.048], [6.001, 0.843, 6.418], [4.176, 7.055, 6.418], [4.192, 2.265, 6.472], [2.367, 8.477, 6.472], [1.982, 1.948, 7.347], [6.257, 8.16, 7.347], [1.037, 4.431, 7.529], [5.311, 10.644, 7.529], [4.9, 4.106, 8.31], [3.075, 10.318, 8.31], [3.174, 5.622, 8.47], [7.448, 11.834, 8.47], [0.301, 1.17, 8.656], [4.575, 7.382, 8.656], [2.752, 0.187, 8.691], [7.027, 6.4, 8.691], [4.16, 1.95, 8.837], [2.335, 8.162, 8.837], [2.442, 3.48, 9.061], [6.717, 9.692, 9.061], [6.302, 3.158, 9.784], [4.477, 9.371, 9.784], [5.319, 5.637, 10.08], [3.503, 11.845, 10.069], [3.089, 5.311, 10.792], [7.368, 11.555, 10.779], [3.194, 0.656, 10.994], [1.377, 6.853, 10.982], [4.602, 2.423, 11.161], [2.786, 8.619, 11.149], [0.938, 1.421, 11.153], [5.243, 7.642, 11.174], [2.353, 3.168, 11.354], [6.647, 9.39, 11.348], [6.713, 4.662, 11.56], [4.925, 10.909, 11.544], [4.454, 4.366, 12.396], [2.678, 10.604, 12.34], [5.382, 0.663, 12.51], [3.58, 6.858, 12.491], [3.14, 0.382, 13.311], [1.327, 6.512, 13.258], [1.384, 1.8, 13.388], [5.723, 8.025, 13.434], [2.905, 3.33, 13.812], [7.177, 9.685, 13.69], [5.288, 2.586, 13.789], [3.522, 8.815, 13.679], [6.753, 4.315, 13.8], [4.941, 10.553, 13.784], [5.079, 5.93, 14.105], [3.235, 12.124, 14.133], [2.878, 5.462, 14.429], [7.109, 11.757, 14.498], [1.347, 1.654, 15.956], [4.298, 1.43, 15.923], [4.181, 5.783, 16.375], [3.849, 9.634, 16.062], [1.083, 5.636, 16.072], [6.959, 9.993, 16.197], [0.079, -0.504, 16.364], [2.671, -0.583, 16.014], [2.807, 3.681, 16.209], [1.935, 7.917, 15.174], [5.712, 3.522, 16.042], [5.646, 7.763, 16.054], [1.528, -0.388, 18.213], [4.346, -0.457, 18.047], [4.355, 3.728, 18.145], [3.992, 7.79, 18.05], [1.143, 3.64, 18.089], [7.301, 7.873, 17.921], [5.846, 1.576, 18.029], [2.875, 1.717, 18.004], [2.562, 5.677, 18.178], [2.482, 10.012, 18.156], [5.805, 5.861, 18.164], [5.425, 9.808, 18.106], [1.328, 1.632, 20.11], [4.378, 1.632, 20.11], [4.178, 5.774, 20.11], [3.978, 9.915, 20.11], [1.128, 5.774, 20.11], [7.028, 9.915, 20.11], [-0.097, -0.439, 20.11], [2.953, -0.439, 20.11], [2.753, 3.703, 20.11], [2.553, 7.844, 20.11], [5.803, 3.703, 20.11], [5.603, 7.844, 20.11], [1.428, -0.439, 22.166], [4.478, -0.439, 22.166], [4.278, 3.703, 22.166], [4.078, 7.844, 22.166], [1.228, 3.703, 22.166], [7.128, 7.844, 22.166], [5.903, 1.632, 22.166], [2.853, 1.632, 22.166], [2.653, 5.774, 22.166], [2.453, 9.915, 22.166], [5.703, 5.774, 22.166], [5.503, 9.915, 22.166]]}, "structure_relaxed_by_DFT": {"cell_angstrom": [[6.1, 0.0, 0.0], [2.45, 12.424, 0.0], [0.0, 0.0, 27.666]], "elements": ["Ni", "Ni", "Si", "Si", "Ni", "Ni", "Si", "Si", "Si", "Si", "Ni", "Ni", "Si", "Si", "Ni", "Ni", "Ni", "Ni", "Si", "Si", "Ni", "Ni", "Si", "Si", "Si", "Si", "Ni", "Ni", "Si", "Si", "Ni", "Ni", "Ni", "Ni", "Si", "Si", "Ni", "Ni", "Si", "Si", "Si", "Si", "Ni", "Ni", "Si", "Si", "Ni", "Ni", "Ni", "Ni", "Si", "Si", "Ni", "Ni", "Si", "Si", "Si", "Si", "Ni", "Ni", "Si", "Si", "Ni", "Ni", "Zn", "Zn", "Zn", "Zn", "Zn", "Zn", "Cu", "Cu", "Cu", "Cu", "Cu", "Cu", "Zn", "Zn", "Zn", "Zn", "Zn", "Zn", "Cu", "Cu", "Cu", "Cu", "Cu", "Cu", "Zn", "Zn", "Zn", "Zn", "Zn", "Zn", "Cu", "Cu", "Cu", "Cu", "Cu", "Cu", "Zn", "Zn", "Zn", "Zn", "Zn", "Zn", "Cu", "Cu", "Cu", "Cu", "Cu", "Cu"], "positions_angstrom": [[2.538, 3.434, 5.5], [6.813, 9.646, 5.5], [6.475, 2.966, 5.784], [4.65, 9.179, 5.784], [4.787, 4.543, 6.157], [2.962, 10.755, 6.157], [6.351, 6.2, 6.136], [4.526, 12.412, 6.136], [2.616, 5.547, 6.048], [6.89, 11.759, 6.048], [6.001, 0.843, 6.418], [4.176, 7.055, 6.418], [4.192, 2.265, 6.472], [2.367, 8.477, 6.472], [1.982, 1.948, 7.347], [6.257, 8.16, 7.347], [1.037, 4.431, 7.529], [5.311, 10.644, 7.529], [4.9, 4.106, 8.31], [3.075, 10.318, 8.31], [3.174, 5.622, 8.47], [7.448, 11.834, 8.47], [0.301, 1.17, 8.656], [4.575, 7.382, 8.656], [2.752, 0.187, 8.691], [7.027, 6.4, 8.691], [4.16, 1.95, 8.837], [2.335, 8.162, 8.837], [2.442, 3.48, 9.061], [6.717, 9.692, 9.061], [6.302, 3.158, 9.784], [4.477, 9.371, 9.784], [5.322, 5.628, 10.061], [3.503, 11.835, 10.057], [3.077, 5.316, 10.783], [7.358, 11.556, 10.78], [3.178, 0.654, 11.001], [1.36, 6.856, 10.985], [4.587, 2.43, 11.155], [2.773, 8.63, 11.144], [0.916, 1.409, 11.147], [5.219, 7.628, 11.159], [2.332, 3.165, 11.343], [6.633, 9.382, 11.34], [6.695, 4.658, 11.552], [4.908, 10.904, 11.542], [4.434, 4.38, 12.383], [2.655, 10.614, 12.344], [5.34, 0.676, 12.503], [3.543, 6.866, 12.481], [3.099, 0.374, 13.327], [1.289, 6.504, 13.259], [1.345, 1.806, 13.372], [5.69, 8.029, 13.395], [2.839, 3.361, 13.763], [7.128, 9.689, 13.679], [5.246, 2.608, 13.784], [3.495, 8.823, 13.673], [6.716, 4.322, 13.776], [4.903, 10.552, 13.762], [5.044, 5.949, 14.078], [3.203, 12.136, 14.115], [2.85, 5.473, 14.42], [7.081, 11.749, 14.489], [1.401, 1.622, 15.925], [4.304, 1.406, 15.921], [4.236, 5.718, 16.34], [3.867, 9.611, 16.046], [1.062, 5.615, 16.04], [6.992, 9.973, 16.178], [0.089, -0.503, 16.335], [2.677, -0.62, 15.989], [2.816, 3.668, 16.162], [1.912, 7.906, 15.142], [5.761, 3.458, 16.022], [5.651, 7.751, 16.019], [1.549, -0.422, 18.169], [4.361, -0.461, 18.0], [4.364, 3.702, 18.092], [4.015, 7.762, 17.985], [1.162, 3.639, 18.04], [7.298, 7.861, 17.874], [5.899, 1.551, 17.979], [2.856, 1.712, 17.969], [2.582, 5.672, 18.113], [2.497, 9.99, 18.11], [5.822, 5.832, 18.133], [5.446, 9.784, 18.056], [1.344, 1.627, 20.035], [4.394, 1.627, 20.035], [4.194, 5.768, 20.035], [3.994, 9.91, 20.035], [1.144, 5.768, 20.035], [7.044, 9.91, 20.035], [-0.081, -0.444, 20.035], [2.969, -0.444, 20.035], [2.769, 3.698, 20.035], [2.569, 7.839, 20.035], [5.819, 3.698, 20.035], [5.619, 7.839, 20.035], [1.444, -0.444, 22.09], [4.494, -0.444, 22.09], [4.294, 3.698, 22.09], [4.094, 7.839, 22.09], [1.244, 3.698, 22.09], [7.144, 7.839, 22.09], [5.919, 1.627, 22.09], [2.869, 1.627, 22.09], [2.669, 5.768, 22.09], [2.469, 9.91, 22.09], [5.719, 5.768, 22.09], [5.519, 9.91, 22.09]]}, "run_times": ["search of a film's placings with PET-MAD (112 atoms): 119 s on 16 vCPUs (AMD EPYC).", "r²SCAN+rVV10 relaxation of a slab, 5 runs (48 to 112 atoms): 44 to 454 s each on 16 vCPUs (AMD EPYC)."]}